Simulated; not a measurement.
{"material": "amorphous Al₀.₈Ti₀.₂O₁.₆ on 4H-SiC", "family": "amorphous insulators on GaN and silicon carbide", "design": {"channel": "4H-SiC", "host": "Al", "guest": "Ti", "share": 0.2, "nitrogen": 0}, "what": "one periodic stack of amorphous Al₀.₈Ti₀.₂O₁.₆ and 4H-SiC(0001), with two interfaces", "formula": "Al32Ti8C120H24O76Si120", "method": "Quenched from the melt with the learned potential PET-MAD, and partly relaxed in r²SCAN with the channel's inner planes held. The barriers use this stack's line-up, HSE06 edges for the channel, and dielectric-dependent PBE0 edges for the vibrating glass. The channel is two mirrored halves, whose backs are capped with hydrogen and face each other across a gap.", "check_against_measurements": {"summary": "Barriers for holes were compared with 18 photoemission values from three groups, mostly of simple oxides on GaN. A change of insulator within one group's values was 0.63 eV off, against 1.03 eV for predicting no change, but among the metal oxides alone it was hardly better than predicting no change. Barriers for electrons failed the same check (1.6 eV off, no better than no change), and oxynitrides, the interface's own dipole and the other properties are unchecked.", "properties": {"barrier for holes": {"bar": "missed, with an error in a change of 0.63 eV, where 0.5 was allowed and predicting no change gives 1.03", "least_change_taken_as_resolved": "0.65 eV"}}, "failed": {"barrier for electrons": "an error in a change of 1.63 eV, against a bar of 0.50 and 1.60 for predicting no change"}}, "known_limit": "Against 12 measured cases on GaN and SiC, ten of this method's conduction edges were within about 0.8 eV, as often high as low. MgO's was about 3 eV too low, and that of an oxide of Al and Ti 1.5 eV too high. So a change in the barrier for electrons between insulators was no better than predicting none.", "caveats": ["By our own rule, a cell is partly crystallised if its cations' strongest Bragg peak is over half a perfect crystal's. Glassy ones have 0.15 to 0.4 of it, and some lie between.", "The hybrid's gaps of these glasses can miss those of real films by about 2 eV either way. Silica's is 9.9 eV against a measured 8.9 (Afanas'ev and Stesmans, 2000), and MgO's barriers on GaN are 2.3 eV for holes and 0.1 for electrons, against a measured 1.2 and 2.8 (Supardan and colleagues, 2019)."], "why_null": "On GaN, this method put the conduction edge about 3 eV too low for MgO, and 1.5 eV too high for an oxide of Al and Ti, so it gives no barrier for electrons for insulators like those.", "against_photoemission": "This very pair wasn't compared. In the check's Al₂O₃ on 4H-SiC, the insulator's conduction edge over the channel's valence edge is 0.82 eV below one group's measured value, and the barrier for holes is 0.71 eV above one group's measured value. This design may miss by another amount.", "quench_ps": 13.8, "partly_crystallised": false, "strongest_bragg_peak_of_the_cations": 0.299, "barriers_ev": {"electrons": null, "holes": 2.465}, "r2scan_gap_at_one_k_point_ev": 1.856, "largest_force_left_ev_angstrom": 0.086, "structure_from_learned_potential": {"lattice_angstrom": [[9.228, 5.328, 0.0], [-9.228, 5.328, 0.0], [0.0, 0.0, 44.985]], "sites_fractional": [["Si", 0.0016, 0.5013, 0.6097], ["Si", 0.1675, 0.8361, 0.6089], ["Si", 0.0022, 0.0042, 0.6076], ["Si", 0.1686, 0.3353, 0.6098], ["Si", 0.336, 0.6689, 0.612], ["Si", 0.3344, 0.1707, 0.6099], ["Si", 0.5074, 0.5087, 0.6108], ["Si", 0.6713, 0.8398, 0.6083], ["Si", 0.4958, 0.0015, 0.6085], ["Si", 0.6673, 0.335, 0.6105], ["Si", 0.8339, 0.6718, 0.609], ["Si", 0.8367, 0.1703, 0.6086], ["C", 0.1695, 0.6695, 0.5963], ["C", 0.3317, 0.0036, 0.5946], ["C", 0.1688, 0.1702, 0.5951], ["C", 0.3359, 0.5027, 0.5969], ["C", 0.501, 0.8355, 0.5961], ["C", 0.5013, 0.3374, 0.5964], ["C", 0.6696, 0.6724, 0.5945], ["C", 0.8361, 0.0045, 0.5944], ["C", 0.6674, 0.1677, 0.5959], ["C", 0.8345, 0.5036, 0.5962], ["C", 0.0013, 0.8362, 0.5949], ["C", 0.0027, 0.336, 0.5949], ["Si", 0.1674, 0.667, 0.5539], ["Si", 0.3328, 0.0008, 0.553], ["Si", 0.1673, 0.1675, 0.5532], ["Si", 0.3337, 0.5005, 0.5542], ["Si", 0.4996, 0.8331, 0.5537], ["Si", 0.5001, 0.3342, 0.554], ["Si", 0.6669, 0.6673, 0.5531], ["Si", 0.8336, 0.0007, 0.5527], ["Si", 0.6667, 0.1669, 0.5536], ["Si", 0.8333, 0.5006, 0.5538], ["Si", 0.0001, 0.8336, 0.553], ["Si", 0.0006, 0.3339, 0.5532], ["C", 0.1667, 0.5, 0.5393], ["C", 0.3333, 0.8333, 0.5393], ["C", 0.1667, 1.0, 0.5393], ["C", 0.3333, 0.3333, 0.5393], ["C", 0.5, 0.6667, 0.5393], ["C", 0.5, 0.1667, 0.5393], ["C", 0.6667, 0.5, 0.5393], ["C", 0.8333, 0.8333, 0.5393], ["C", 0.6667, 1.0, 0.5393], ["C", 0.8333, 0.3333, 0.5393], ["C", 0.0, 0.6667, 0.5393], ["C", 0.0, 0.1667, 0.5393], ["Si", 0.1667, 0.5, 0.4972], ["Si", 0.3333, 0.8333, 0.4972], ["Si", 0.1667, 1.0, 0.4972], ["Si", 0.3333, 0.3333, 0.4972], ["Si", 0.5, 0.6667, 0.4972], ["Si", 0.5, 0.1667, 0.4972], ["Si", 0.6667, 0.5, 0.4972], ["Si", 0.8333, 0.8333, 0.4972], ["Si", 0.6667, 1.0, 0.4972], ["Si", 0.8333, 0.3333, 0.4972], ["Si", 0.0, 0.6667, 0.4972], ["Si", 0.0, 0.1667, 0.4972], ["C", 0.1667, 0.6667, 0.4832], ["C", 0.3333, 0.0, 0.4832], ["C", 0.1667, 0.1667, 0.4832], ["C", 0.3333, 0.5, 0.4832], ["C", 0.5, 0.8333, 0.4832], ["C", 0.5, 0.3333, 0.4832], ["C", 0.6667, 0.6667, 0.4832], ["C", 0.8333, 0.0, 0.4832], ["C", 0.6667, 0.1667, 0.4832], ["C", 0.8333, 0.5, 0.4832], ["C", 0.0, 0.8333, 0.4832], ["C", 0.0, 0.3333, 0.4832], ["Si", 0.1667, 0.6667, 0.4413], ["Si", 0.3333, 0.0, 0.4413], ["Si", 0.1667, 0.1667, 0.4413], ["Si", 0.3333, 0.5, 0.4413], ["Si", 0.5, 0.8333, 0.4413], ["Si", 0.5, 0.3333, 0.4413], ["Si", 0.6667, 0.6667, 0.4413], ["Si", 0.8333, 0.0, 0.4413], ["Si", 0.6667, 0.1667, 0.4413], ["Si", 0.8333, 0.5, 0.4413], ["Si", 0.0, 0.8333, 0.4413], ["Si", 0.0, 0.3333, 0.4413], ["C", 1.0, 0.5, 0.4274], ["C", 0.1667, 0.8333, 0.4274], ["C", 0.0, 0.0, 0.4274], ["C", 0.1667, 0.3333, 0.4274], ["C", 0.3333, 0.6667, 0.4274], ["C", 0.3333, 0.1667, 0.4274], ["C", 0.5, 0.5, 0.4274], ["C", 0.6667, 0.8333, 0.4274], ["C", 0.5, 1.0, 0.4274], ["C", 0.6667, 0.3333, 0.4274], ["C", 0.8333, 0.6667, 0.4274], ["C", 0.8333, 0.1667, 0.4274], ["Si", 1.0, 0.5, 0.3853], ["Si", 0.1667, 0.8333, 0.3853], ["Si", 0.0, 0.0, 0.3853], ["Si", 0.1667, 0.3333, 0.3853], ["Si", 0.3333, 0.6667, 0.3853], ["Si", 0.3333, 0.1667, 0.3853], ["Si", 0.5, 0.5, 0.3853], ["Si", 0.6667, 0.8333, 0.3853], ["Si", 0.5, 1.0, 0.3853], ["Si", 0.6667, 0.3333, 0.3853], ["Si", 0.8333, 0.6667, 0.3853], ["Si", 0.8333, 0.1667, 0.3853], ["C", 0.1667, 0.6667, 0.3713], ["C", 0.3333, 0.0, 0.3713], ["C", 0.1667, 0.1667, 0.3713], ["C", 0.3333, 0.5, 0.3713], ["C", 0.5, 0.8333, 0.3713], ["C", 0.5, 0.3333, 0.3713], ["C", 0.6667, 0.6667, 0.3713], ["C", 0.8333, 0.0, 0.3713], ["C", 0.6667, 0.1667, 0.3713], ["C", 0.8333, 0.5, 0.3713], ["C", 0.0, 0.8333, 0.3713], ["C", 0.0, 0.3333, 0.3713], ["H", 0.1667, 0.6667, 0.3475], ["H", 0.3333, 0.0, 0.3475], ["H", 0.1667, 0.1667, 0.3475], ["H", 0.3333, 0.5, 0.3475], ["H", 0.5, 0.8333, 0.3475], ["H", 0.5, 0.3333, 0.3475], ["H", 0.6667, 0.6667, 0.3475], ["H", 0.8333, 0.0, 0.3475], ["H", 0.6667, 0.1667, 0.3475], ["H", 0.8333, 0.5, 0.3475], ["H", 0.0, 0.8333, 0.3475], ["H", 0.0, 0.3333, 0.3475], ["Si", 0.9947, 0.5044, 0.9975], ["Si", 0.1656, 0.8342, 0.9995], ["Si", 0.9972, 0.005, 0.0006], ["Si", 0.1707, 0.3387, 0.0007], ["Si", 0.3299, 0.6677, 0.0004], ["Si", 0.3295, 0.1649, 0.9995], ["Si", 0.5001, 0.5036, 0.0008], ["Si", 0.6651, 0.8335, 0.0001], ["Si", 0.499, 0.0057, 0.0002], ["Si", 0.6688, 0.3394, 0.0009], ["Si", 0.8304, 0.6692, 0.0006], ["Si", 0.8296, 0.1672, 0.0003], ["C", 0.1622, 0.667, 0.0135], ["C", 0.3324, 0.002, 0.0141], ["C", 0.1663, 0.1689, 0.0138], ["C", 0.3327, 0.5026, 0.0154], ["C", 0.4989, 0.8379, 0.0131], ["C", 0.4975, 0.3322, 0.013], ["C", 0.6652, 0.6694, 0.0149], ["C", 0.8317, 0.0028, 0.0145], ["C", 0.6661, 0.1701, 0.0141], ["C", 0.8321, 0.503, 0.015], ["C", 0.9997, 0.8384, 0.0131], ["C", 0.999, 0.336, 0.0117], ["Si", 0.1652, 0.6662, 0.0555], ["Si", 0.3333, 0.0003, 0.0561], ["Si", 0.1669, 0.1669, 0.0561], ["Si", 0.3331, 0.5005, 0.0565], ["Si", 0.4997, 0.8341, 0.0557], ["Si", 0.4994, 0.3329, 0.0557], ["Si", 0.6663, 0.6671, 0.0562], ["Si", 0.8332, 0.0004, 0.0563], ["Si", 0.6666, 0.1671, 0.0562], ["Si", 0.8334, 0.5006, 0.0562], ["Si", 1.0, 0.8342, 0.0556], ["Si", 1.0, 0.3343, 0.0553], ["C", 0.1667, 0.5, 0.0698], ["C", 0.3333, 0.8333, 0.0698], ["C", 0.1667, 1.0, 0.0698], ["C", 0.3333, 0.3333, 0.0698], ["C", 0.5, 0.6667, 0.0698], ["C", 0.5, 0.1667, 0.0698], ["C", 0.6667, 0.5, 0.0698], ["C", 0.8333, 0.8333, 0.0698], ["C", 0.6667, 1.0, 0.0698], ["C", 0.8333, 0.3333, 0.0698], ["C", 0.0, 0.6667, 0.0698], ["C", 0.0, 0.1667, 0.0698], ["Si", 0.1667, 0.5, 0.1119], ["Si", 0.3333, 0.8333, 0.1119], ["Si", 0.1667, 1.0, 0.1119], ["Si", 0.3333, 0.3333, 0.1119], ["Si", 0.5, 0.6667, 0.1119], ["Si", 0.5, 0.1667, 0.1119], ["Si", 0.6667, 0.5, 0.1119], ["Si", 0.8333, 0.8333, 0.1119], ["Si", 0.6667, 1.0, 0.1119], ["Si", 0.8333, 0.3333, 0.1119], ["Si", 0.0, 0.6667, 0.1119], ["Si", 0.0, 0.1667, 0.1119], ["C", 0.1667, 0.6667, 0.126], ["C", 0.3333, 0.0, 0.126], ["C", 0.1667, 0.1667, 0.126], ["C", 0.3333, 0.5, 0.126], ["C", 0.5, 0.8333, 0.126], ["C", 0.5, 0.3333, 0.126], ["C", 0.6667, 0.6667, 0.126], ["C", 0.8333, 0.0, 0.126], ["C", 0.6667, 0.1667, 0.126], ["C", 0.8333, 0.5, 0.126], ["C", 0.0, 0.8333, 0.126], ["C", 0.0, 0.3333, 0.126], ["Si", 0.1667, 0.6667, 0.1679], ["Si", 0.3333, 0.0, 0.1679], ["Si", 0.1667, 0.1667, 0.1679], ["Si", 0.3333, 0.5, 0.1679], ["Si", 0.5, 0.8333, 0.1679], ["Si", 0.5, 0.3333, 0.1679], ["Si", 0.6667, 0.6667, 0.1679], ["Si", 0.8333, 0.0, 0.1679], ["Si", 0.6667, 0.1667, 0.1679], ["Si", 0.8333, 0.5, 0.1679], ["Si", 0.0, 0.8333, 0.1679], ["Si", 0.0, 0.3333, 0.1679], ["C", 1.0, 0.5, 0.1818], ["C", 0.1667, 0.8333, 0.1818], ["C", 0.0, 0.0, 0.1818], ["C", 0.1667, 0.3333, 0.1818], ["C", 0.3333, 0.6667, 0.1818], ["C", 0.3333, 0.1667, 0.1818], ["C", 0.5, 0.5, 0.1818], ["C", 0.6667, 0.8333, 0.1818], ["C", 0.5, 1.0, 0.1818], ["C", 0.6667, 0.3333, 0.1818], ["C", 0.8333, 0.6667, 0.1818], ["C", 0.8333, 0.1667, 0.1818], ["Si", 1.0, 0.5, 0.2239], ["Si", 0.1667, 0.8333, 0.2239], ["Si", 0.0, 0.0, 0.2239], ["Si", 0.1667, 0.3333, 0.2239], ["Si", 0.3333, 0.6667, 0.2239], ["Si", 0.3333, 0.1667, 0.2239], ["Si", 0.5, 0.5, 0.2239], ["Si", 0.6667, 0.8333, 0.2239], ["Si", 0.5, 1.0, 0.2239], ["Si", 0.6667, 0.3333, 0.2239], ["Si", 0.8333, 0.6667, 0.2239], ["Si", 0.8333, 0.1667, 0.2239], ["C", 0.1667, 0.6667, 0.2379], ["C", 0.3333, 0.0, 0.2379], ["C", 0.1667, 0.1667, 0.2379], ["C", 0.3333, 0.5, 0.2379], ["C", 0.5, 0.8333, 0.2379], ["C", 0.5, 0.3333, 0.2379], ["C", 0.6667, 0.6667, 0.2379], ["C", 0.8333, 0.0, 0.2379], ["C", 0.6667, 0.1667, 0.2379], ["C", 0.8333, 0.5, 0.2379], ["C", 0.0, 0.8333, 0.2379], ["C", 0.0, 0.3333, 0.2379], ["H", 0.1667, 0.6667, 0.2617], ["H", 0.3333, 0.0, 0.2617], ["H", 0.1667, 0.1667, 0.2617], ["H", 0.3333, 0.5, 0.2617], ["H", 0.5, 0.8333, 0.2617], ["H", 0.5, 0.3333, 0.2617], ["H", 0.6667, 0.6667, 0.2617], ["H", 0.8333, 0.0, 0.2617], ["H", 0.6667, 0.1667, 0.2617], ["H", 0.8333, 0.5, 0.2617], ["H", 0.0, 0.8333, 0.2617], ["H", 0.0, 0.3333, 0.2617], ["O", 0.8547, 0.1688, 0.6453], ["O", 0.5994, 0.4156, 0.702], ["O", 0.6807, 0.5631, 0.7995], ["O", 0.0019, 0.4822, 0.6454], ["O", 0.3354, 0.9602, 0.907], ["O", 0.3505, 0.5073, 0.9125], ["Al", 0.8423, 0.0117, 0.6686], ["Al", 0.6693, 0.1841, 0.9446], ["O", 0.2634, 0.2731, 0.7078], ["Al", 0.9959, 0.3344, 0.6663], ["O", 0.7639, 0.7352, 0.7456], ["O", 0.8266, 0.6601, 0.9652], ["Al", 0.1568, 0.2072, 0.8715], ["O", 0.8539, 0.372, 0.6926], ["O", 0.3285, 0.6532, 0.965], ["O", 0.3693, 0.8523, 0.6965], ["O", 0.817, 0.1378, 0.7955], ["Al", 0.64, 0.2402, 0.8724], ["O", 0.0351, 0.5655, 0.7394], ["Al", 0.4246, 0.3732, 0.8509], ["Ti", 0.3754, 0.8951, 0.8722], ["O", 0.5311, 0.6795, 0.6951], ["O", 0.5375, 0.5408, 0.6461], ["Al", 0.3539, 0.5202, 0.9486], ["Ti", 0.8262, 0.4666, 0.8146], ["Al", 0.6716, 0.6944, 0.6656], ["O", 0.8359, 0.5567, 0.8489], ["Ti", 0.8766, 0.293, 0.7712], ["O", 0.3428, 0.6713, 0.6478], ["O", 0.1838, 0.8467, 0.9639], ["Al", 0.0057, 0.8417, 0.6662], ["O", 0.8989, 0.8954, 0.7973], ["O", 0.0455, 0.3143, 0.7443], ["O", 0.3262, 0.6218, 0.735], ["O", 0.9456, 0.6511, 0.7937], ["O", 0.3195, 0.1648, 0.6467], ["O", 0.0435, 0.8334, 0.7535], ["O", 0.4839, 0.4893, 0.748], ["O", 0.5322, 0.5629, 0.8618], ["Ti", 0.3425, 0.9912, 0.6734], ["Al", 0.9095, 0.0547, 0.8149], ["Al", 0.3992, 0.7446, 0.7656], ["O", 0.195, 0.3389, 0.9638], ["O", 0.7974, 0.0054, 0.9089], ["O", 0.4605, 0.9934, 0.644], ["Ti", 0.7146, 0.5724, 0.8753], ["O", 0.7293, 0.9741, 0.8372], ["Al", 0.3492, 0.676, 0.6864], ["O", 0.987, 0.091, 0.8534], ["O", 0.6836, 0.847, 0.9645], ["O", 0.5661, 0.3535, 0.8677], ["O", 0.0012, 0.0054, 0.6451], ["O", 0.8455, 0.8524, 0.6886], ["Al", 0.5064, 0.5137, 0.7878], ["Al", 0.2518, 0.1857, 0.8114], ["O", 0.0873, 0.1545, 0.7961], ["O", 0.5465, 0.0561, 0.8585], ["Al", 0.1476, 0.4916, 0.7314], ["Al", 0.3219, 0.9381, 0.8045], ["O", 0.684, 0.3407, 0.9637], ["Al", 0.0633, 0.9922, 0.7746], ["O", 0.6652, 0.3279, 0.6457], ["O", 0.16, 0.999, 0.6871], ["O", 0.7109, 0.0137, 0.6931], ["O", 0.2613, 0.3929, 0.8605], ["O", 0.1574, 0.8415, 0.6457], ["O", 0.9949, 0.0361, 0.963], ["Al", 0.6633, 0.095, 0.8251], ["O", 0.5009, 0.0376, 0.9625], ["Ti", 0.5715, 0.6843, 0.7354], ["O", 0.1399, 0.1618, 0.9083], ["Ti", 0.8117, 0.948, 0.8722], ["O", 0.4919, 0.5028, 0.9654], ["O", 0.2315, 0.0292, 0.793], ["O", 0.1565, 0.3174, 0.6468], ["Ti", 0.5787, 0.0079, 0.7147], ["O", 0.302, 0.139, 0.9615], ["O", 0.5522, 0.8577, 0.7434], ["Al", 0.825, 0.5201, 0.9452], ["O", 0.9692, 0.5027, 0.9619], ["O", 0.8376, 0.6969, 0.6458], ["O", 0.4371, 0.2158, 0.7517], ["O", 0.2794, 0.1763, 0.8497], ["O", 0.9768, 0.7158, 0.6974], ["Al", 0.8192, 0.994, 0.9461], ["O", 0.2693, 0.8704, 0.8395], ["Al", 0.3789, 0.568, 0.8774], ["Al", 0.8241, 0.7173, 0.7842], ["O", 0.4015, 0.363, 0.8098], ["O", 0.802, 0.1456, 0.9628], ["O", 0.695, 0.8538, 0.6451], ["O", 0.7497, 0.2816, 0.8385], ["O", 0.5127, 0.0565, 0.7976], ["Al", 0.5671, 0.1898, 0.7672], ["O", 0.6847, 0.2237, 0.9085], ["O", 0.6765, 0.1521, 0.743], ["O", 0.5123, 0.1312, 0.6938], ["O", 0.7732, 0.537, 0.9098], ["O", 0.4879, 0.6688, 0.7841], ["Al", 0.1806, 0.1731, 0.6698], ["O", 0.1421, 0.517, 0.6925], ["O", 0.0038, 0.1746, 0.6879], ["O", 0.7989, 0.779, 0.8753], ["O", 0.0059, 0.0258, 0.7394], ["O", 0.9759, 0.4295, 0.7975], ["Al", 0.0827, 0.1945, 0.7233], ["Al", 0.0787, 0.6998, 0.7667], ["Al", 0.9346, 0.8383, 0.7226], ["O", 0.7264, 0.3402, 0.7809], ["Al", 0.1656, 0.1765, 0.9449], ["O", 0.2673, 0.7861, 0.7785], ["Al", 0.4454, 0.3356, 0.7242], ["Al", 0.9842, 0.5559, 0.6986], ["O", 0.3907, 0.7366, 0.8738], ["Al", 0.3238, 0.9833, 0.944], ["Al", 0.6639, 0.317, 0.6838]]}, "structure_after_r2scan": {"lattice_angstrom": [[9.228, 5.328, 0.0], [-9.228, 5.328, 0.0], [0.0, 0.0, 44.985]], "sites_fractional": [["Si", 0.0016, 0.4979, 0.61], ["Si", 0.1674, 0.8324, 0.6085], ["Si", 0.0021, 0.0006, 0.6074], ["Si", 0.1685, 0.3318, 0.6096], ["Si", 0.3358, 0.6655, 0.6114], ["Si", 0.3344, 0.1672, 0.6097], ["Si", 0.5074, 0.5054, 0.6106], ["Si", 0.6709, 0.8363, 0.6081], ["Si", 0.4954, 0.998, 0.6082], ["Si", 0.6672, 0.3316, 0.6106], ["Si", 0.8339, 0.6683, 0.6085], ["Si", 0.836, 0.1663, 0.6085], ["C", 0.1689, 0.6659, 0.5963], ["C", 0.3316, 0.0006, 0.5945], ["C", 0.1687, 0.1671, 0.5951], ["C", 0.3357, 0.4994, 0.5967], ["C", 0.5011, 0.8328, 0.596], ["C", 0.5016, 0.3344, 0.5965], ["C", 0.6695, 0.6695, 0.5943], ["C", 0.836, 0.0014, 0.5944], ["C", 0.6671, 0.1647, 0.596], ["C", 0.8346, 0.5003, 0.5964], ["C", 0.0014, 0.8334, 0.5947], ["C", 0.0022, 0.3331, 0.5951], ["Si", 0.1672, 0.6662, 0.5538], ["Si", 0.3327, 0.0003, 0.553], ["Si", 0.1673, 0.167, 0.5531], ["Si", 0.3337, 0.4998, 0.5541], ["Si", 0.4998, 0.8327, 0.5536], ["Si", 0.5001, 0.3336, 0.554], ["Si", 0.6669, 0.6669, 0.553], ["Si", 0.8337, 0.0002, 0.5527], ["Si", 0.6667, 0.1663, 0.5536], ["Si", 0.8334, 0.5, 0.5539], ["Si", 0.0001, 0.8331, 0.5529], ["Si", 0.0006, 0.3334, 0.5533], ["C", 0.1667, 0.5, 0.5393], ["C", 0.3333, 0.8333, 0.5393], ["C", 0.1667, 1.0, 0.5393], ["C", 0.3333, 0.3333, 0.5393], ["C", 0.5, 0.6667, 0.5393], ["C", 0.5, 0.1667, 0.5393], ["C", 0.6667, 0.5, 0.5393], ["C", 0.8333, 0.8333, 0.5393], ["C", 0.6667, 1.0, 0.5393], ["C", 0.8333, 0.3333, 0.5393], ["C", 0.0, 0.6667, 0.5393], ["C", 0.0, 0.1667, 0.5393], ["Si", 0.1667, 0.5, 0.4972], ["Si", 0.3333, 0.8333, 0.4972], ["Si", 0.1667, 1.0, 0.4972], ["Si", 0.3333, 0.3333, 0.4972], ["Si", 0.5, 0.6667, 0.4972], ["Si", 0.5, 0.1667, 0.4972], ["Si", 0.6667, 0.5, 0.4972], ["Si", 0.8333, 0.8333, 0.4972], ["Si", 0.6667, 1.0, 0.4972], ["Si", 0.8333, 0.3333, 0.4972], ["Si", 0.0, 0.6667, 0.4972], ["Si", 0.0, 0.1667, 0.4972], ["C", 0.1667, 0.6667, 0.4832], ["C", 0.3333, 0.0, 0.4832], ["C", 0.1667, 0.1667, 0.4832], ["C", 0.3333, 0.5, 0.4832], ["C", 0.5, 0.8333, 0.4832], ["C", 0.5, 0.3333, 0.4832], ["C", 0.6667, 0.6667, 0.4832], ["C", 0.8333, 0.0, 0.4832], ["C", 0.6667, 0.1667, 0.4832], ["C", 0.8333, 0.5, 0.4832], ["C", 0.0, 0.8333, 0.4832], ["C", 0.0, 0.3333, 0.4832], ["Si", 0.1667, 0.6667, 0.4413], ["Si", 0.3333, 0.0, 0.4413], ["Si", 0.1667, 0.1667, 0.4413], ["Si", 0.3333, 0.5, 0.4413], ["Si", 0.5, 0.8333, 0.4413], ["Si", 0.5, 0.3333, 0.4413], ["Si", 0.6667, 0.6667, 0.4413], ["Si", 0.8333, 0.0, 0.4413], ["Si", 0.6667, 0.1667, 0.4413], ["Si", 0.8333, 0.5, 0.4413], ["Si", 0.0, 0.8333, 0.4413], ["Si", 0.0, 0.3333, 0.4413], ["C", 1.0, 0.5, 0.4274], ["C", 0.1667, 0.8333, 0.4274], ["C", 0.0, 0.0, 0.4274], ["C", 0.1667, 0.3333, 0.4274], ["C", 0.3333, 0.6667, 0.4274], ["C", 0.3333, 0.1667, 0.4274], ["C", 0.5, 0.5, 0.4274], ["C", 0.6667, 0.8333, 0.4274], ["C", 0.5, 1.0, 0.4274], ["C", 0.6667, 0.3333, 0.4274], ["C", 0.8333, 0.6667, 0.4274], ["C", 0.8333, 0.1667, 0.4274], ["Si", 1.0, 0.5, 0.3853], ["Si", 0.1667, 0.8333, 0.3853], ["Si", 0.0, 0.0, 0.3853], ["Si", 0.1667, 0.3333, 0.3853], ["Si", 0.3333, 0.6667, 0.3853], ["Si", 0.3333, 0.1667, 0.3853], ["Si", 0.5, 0.5, 0.3853], ["Si", 0.6667, 0.8333, 0.3853], ["Si", 0.5, 1.0, 0.3853], ["Si", 0.6667, 0.3333, 0.3853], ["Si", 0.8333, 0.6667, 0.3853], ["Si", 0.8333, 0.1667, 0.3853], ["C", 0.1667, 0.6667, 0.3713], ["C", 0.3333, 0.0, 0.3713], ["C", 0.1667, 0.1667, 0.3713], ["C", 0.3333, 0.5, 0.3713], ["C", 0.5, 0.8333, 0.3713], ["C", 0.5, 0.3333, 0.3713], ["C", 0.6667, 0.6667, 0.3713], ["C", 0.8333, 0.0, 0.3713], ["C", 0.6667, 0.1667, 0.3713], ["C", 0.8333, 0.5, 0.3713], ["C", 0.0, 0.8333, 0.3713], ["C", 0.0, 0.3333, 0.3713], ["H", 0.1667, 0.6667, 0.3475], ["H", 0.3333, 0.0, 0.3475], ["H", 0.1667, 0.1667, 0.3475], ["H", 0.3333, 0.5, 0.3475], ["H", 0.5, 0.8333, 0.3475], ["H", 0.5, 0.3333, 0.3475], ["H", 0.6667, 0.6667, 0.3475], ["H", 0.8333, 0.0, 0.3475], ["H", 0.6667, 0.1667, 0.3475], ["H", 0.8333, 0.5, 0.3475], ["H", 0.0, 0.8333, 0.3475], ["H", 0.0, 0.3333, 0.3475], ["Si", 0.9952, 0.5019, 0.9976], ["Si", 0.1651, 0.8317, 0.9993], ["Si", 0.9969, 0.0023, 0.0007], ["Si", 0.1697, 0.3357, 0.0006], ["Si", 0.3294, 0.6651, 1.0], ["Si", 0.3296, 0.1625, 0.9996], ["Si", 0.4998, 0.5013, 0.0004], ["Si", 0.6646, 0.8311, 0.9999], ["Si", 0.4982, 0.0026, 0.0003], ["Si", 0.6681, 0.3366, 0.0008], ["Si", 0.8299, 0.6667, 0.0001], ["Si", 0.8293, 0.1646, 0.0003], ["C", 0.1626, 0.6651, 0.0134], ["C", 0.3319, 0.9997, 0.014], ["C", 0.166, 0.1666, 0.0137], ["C", 0.3322, 0.5002, 0.0151], ["C", 0.4982, 0.8351, 0.0129], ["C", 0.4976, 0.3306, 0.0128], ["C", 0.665, 0.6671, 0.0146], ["C", 0.8313, 0.0006, 0.0144], ["C", 0.6656, 0.1677, 0.0139], ["C", 0.8319, 0.5009, 0.0147], ["C", 0.999, 0.8357, 0.0129], ["C", 0.9988, 0.3336, 0.0117], ["Si", 0.1653, 0.6659, 0.0554], ["Si", 0.3332, 0.9999, 0.056], ["Si", 0.1669, 0.1665, 0.0561], ["Si", 0.333, 0.5001, 0.0563], ["Si", 0.4995, 0.8336, 0.0555], ["Si", 0.4994, 0.3326, 0.0556], ["Si", 0.6663, 0.6667, 0.056], ["Si", 0.833, 1.0, 0.0562], ["Si", 0.6665, 0.1667, 0.0561], ["Si", 0.8332, 0.5003, 0.056], ["Si", 0.9997, 0.8337, 0.0555], ["Si", 0.9999, 0.3339, 0.0552], ["C", 0.1667, 0.5, 0.0698], ["C", 0.3333, 0.8333, 0.0698], ["C", 0.1667, 1.0, 0.0698], ["C", 0.3333, 0.3333, 0.0698], ["C", 0.5, 0.6667, 0.0698], ["C", 0.5, 0.1667, 0.0698], ["C", 0.6667, 0.5, 0.0698], ["C", 0.8333, 0.8333, 0.0698], ["C", 0.6667, 1.0, 0.0698], ["C", 0.8333, 0.3333, 0.0698], ["C", 0.0, 0.6667, 0.0698], ["C", 0.0, 0.1667, 0.0698], ["Si", 0.1667, 0.5, 0.1119], ["Si", 0.3333, 0.8333, 0.1119], ["Si", 0.1667, 1.0, 0.1119], ["Si", 0.3333, 0.3333, 0.1119], ["Si", 0.5, 0.6667, 0.1119], ["Si", 0.5, 0.1667, 0.1119], ["Si", 0.6667, 0.5, 0.1119], ["Si", 0.8333, 0.8333, 0.1119], ["Si", 0.6667, 1.0, 0.1119], ["Si", 0.8333, 0.3333, 0.1119], ["Si", 0.0, 0.6667, 0.1119], ["Si", 0.0, 0.1667, 0.1119], ["C", 0.1667, 0.6667, 0.126], ["C", 0.3333, 0.0, 0.126], ["C", 0.1667, 0.1667, 0.126], ["C", 0.3333, 0.5, 0.126], ["C", 0.5, 0.8333, 0.126], ["C", 0.5, 0.3333, 0.126], ["C", 0.6667, 0.6667, 0.126], ["C", 0.8333, 0.0, 0.126], ["C", 0.6667, 0.1667, 0.126], ["C", 0.8333, 0.5, 0.126], ["C", 0.0, 0.8333, 0.126], ["C", 0.0, 0.3333, 0.126], ["Si", 0.1667, 0.6667, 0.1679], ["Si", 0.3333, 0.0, 0.1679], ["Si", 0.1667, 0.1667, 0.1679], ["Si", 0.3333, 0.5, 0.1679], ["Si", 0.5, 0.8333, 0.1679], ["Si", 0.5, 0.3333, 0.1679], ["Si", 0.6667, 0.6667, 0.1679], ["Si", 0.8333, 0.0, 0.1679], ["Si", 0.6667, 0.1667, 0.1679], ["Si", 0.8333, 0.5, 0.1679], ["Si", 0.0, 0.8333, 0.1679], ["Si", 0.0, 0.3333, 0.1679], ["C", 1.0, 0.5, 0.1818], ["C", 0.1667, 0.8333, 0.1818], ["C", 0.0, 0.0, 0.1818], ["C", 0.1667, 0.3333, 0.1818], ["C", 0.3333, 0.6667, 0.1818], ["C", 0.3333, 0.1667, 0.1818], ["C", 0.5, 0.5, 0.1818], ["C", 0.6667, 0.8333, 0.1818], ["C", 0.5, 1.0, 0.1818], ["C", 0.6667, 0.3333, 0.1818], ["C", 0.8333, 0.6667, 0.1818], ["C", 0.8333, 0.1667, 0.1818], ["Si", 1.0, 0.5, 0.2239], ["Si", 0.1667, 0.8333, 0.2239], ["Si", 0.0, 0.0, 0.2239], ["Si", 0.1667, 0.3333, 0.2239], ["Si", 0.3333, 0.6667, 0.2239], ["Si", 0.3333, 0.1667, 0.2239], ["Si", 0.5, 0.5, 0.2239], ["Si", 0.6667, 0.8333, 0.2239], ["Si", 0.5, 1.0, 0.2239], ["Si", 0.6667, 0.3333, 0.2239], ["Si", 0.8333, 0.6667, 0.2239], ["Si", 0.8333, 0.1667, 0.2239], ["C", 0.1667, 0.6667, 0.2379], ["C", 0.3333, 0.0, 0.2379], ["C", 0.1667, 0.1667, 0.2379], ["C", 0.3333, 0.5, 0.2379], ["C", 0.5, 0.8333, 0.2379], ["C", 0.5, 0.3333, 0.2379], ["C", 0.6667, 0.6667, 0.2379], ["C", 0.8333, 0.0, 0.2379], ["C", 0.6667, 0.1667, 0.2379], ["C", 0.8333, 0.5, 0.2379], ["C", 0.0, 0.8333, 0.2379], ["C", 0.0, 0.3333, 0.2379], ["H", 0.1667, 0.6667, 0.2617], ["H", 0.3333, 0.0, 0.2617], ["H", 0.1667, 0.1667, 0.2617], ["H", 0.3333, 0.5, 0.2617], ["H", 0.5, 0.8333, 0.2617], ["H", 0.5, 0.3333, 0.2617], ["H", 0.6667, 0.6667, 0.2617], ["H", 0.8333, 0.0, 0.2617], ["H", 0.6667, 0.1667, 0.2617], ["H", 0.8333, 0.5, 0.2617], ["H", 0.0, 0.8333, 0.2617], ["H", 0.0, 0.3333, 0.2617], ["O", 0.8548, 0.1618, 0.6453], ["O", 0.5987, 0.4001, 0.7026], ["O", 0.6793, 0.5439, 0.7986], ["O", 0.0029, 0.4779, 0.6459], ["O", 0.3356, 0.949, 0.9072], ["O", 0.3478, 0.4966, 0.9125], ["Al", 0.8428, 0.0037, 0.6682], ["Al", 0.6674, 0.1783, 0.945], ["O", 0.2628, 0.261, 0.7078], ["Al", 0.9965, 0.3256, 0.666], ["O", 0.7584, 0.7172, 0.7451], ["O", 0.8259, 0.6561, 0.9646], ["Al", 0.1544, 0.189, 0.8716], ["O", 0.855, 0.3592, 0.6924], ["O", 0.327, 0.6487, 0.9645], ["O", 0.3676, 0.8397, 0.6962], ["O", 0.8118, 0.1158, 0.7957], ["Al", 0.6365, 0.2214, 0.8723], ["O", 0.0351, 0.5537, 0.7384], ["Al", 0.4219, 0.3554, 0.851], ["Ti", 0.3707, 0.8781, 0.8726], ["O", 0.5277, 0.6674, 0.6951], ["O", 0.5383, 0.5359, 0.6458], ["Al", 0.3509, 0.5141, 0.9486], ["Ti", 0.8233, 0.4469, 0.8142], ["Al", 0.673, 0.6884, 0.6651], ["O", 0.8317, 0.538, 0.8486], ["Ti", 0.872, 0.2701, 0.771], ["O", 0.342, 0.6652, 0.6472], ["O", 0.1825, 0.8427, 0.9637], ["Al", 0.0056, 0.8333, 0.6659], ["O", 0.8946, 0.8754, 0.7971], ["O", 0.0434, 0.2994, 0.7441], ["O", 0.3234, 0.6049, 0.736], ["O", 0.9435, 0.6301, 0.7935], ["O", 0.3185, 0.1575, 0.6465], ["O", 0.0339, 0.8127, 0.7539], ["O", 0.4808, 0.472, 0.748], ["O", 0.5297, 0.5457, 0.8616], ["Ti", 0.3406, 0.9805, 0.673], ["Al", 0.9052, 0.0333, 0.815], ["Al", 0.3969, 0.7286, 0.7662], ["O", 0.1934, 0.3343, 0.9635], ["O", 0.8009, 0.9941, 0.9088], ["O", 0.4602, 0.9862, 0.6438], ["Ti", 0.7124, 0.5545, 0.8753], ["O", 0.726, 0.9538, 0.8375], ["Al", 0.3483, 0.6651, 0.6854], ["O", 0.985, 0.0719, 0.8533], ["O", 0.6827, 0.8437, 0.9643], ["O", 0.5632, 0.3354, 0.8676], ["O", 0.0019, 0.9993, 0.6451], ["O", 0.8451, 0.8427, 0.6885], ["Al", 0.5047, 0.4962, 0.7878], ["Al", 0.2482, 0.1678, 0.8114], ["O", 0.0832, 0.1358, 0.7961], ["O", 0.5427, 0.0364, 0.8586], ["Al", 0.1453, 0.4771, 0.7312], ["Al", 0.318, 0.9206, 0.805], ["O", 0.6842, 0.3366, 0.9634], ["Al", 0.0593, 0.9744, 0.7745], ["O", 0.6661, 0.3214, 0.6459], ["O", 0.1606, 0.9892, 0.6868], ["O", 0.7088, 0.0008, 0.693], ["O", 0.2589, 0.3749, 0.8605], ["O", 0.1572, 0.8351, 0.6453], ["O", 0.9948, 0.033, 0.963], ["Al", 0.6597, 0.0741, 0.8252], ["O", 0.4995, 0.0335, 0.9625], ["Ti", 0.5655, 0.667, 0.7354], ["O", 0.1408, 0.1487, 0.9085], ["Ti", 0.8102, 0.9307, 0.8726], ["O", 0.4908, 0.4995, 0.965], ["O", 0.2272, 0.0106, 0.793], ["O", 0.155, 0.3107, 0.6467], ["Ti", 0.5751, 0.9921, 0.7144], ["O", 0.3023, 0.1351, 0.9614], ["O", 0.5477, 0.8413, 0.7433], ["Al", 0.8263, 0.5152, 0.9457], ["O", 0.9707, 0.4995, 0.9619], ["O", 0.8384, 0.6921, 0.6453], ["O", 0.4342, 0.1972, 0.7514], ["O", 0.2769, 0.1583, 0.8496], ["O", 0.9759, 0.7043, 0.6968], ["Al", 0.8194, 0.99, 0.9464], ["O", 0.2646, 0.8546, 0.8401], ["Al", 0.3761, 0.5513, 0.8771], ["Al", 0.8235, 0.6982, 0.7833], ["O", 0.3985, 0.3453, 0.8097], ["O", 0.8014, 0.1414, 0.9626], ["O", 0.6957, 0.8479, 0.6449], ["O", 0.7448, 0.2607, 0.8384], ["O", 0.5092, 0.0373, 0.7979], ["Al", 0.5633, 0.1708, 0.7674], ["O", 0.6805, 0.2067, 0.9084], ["O", 0.6738, 0.1344, 0.7432], ["O", 0.5132, 0.1182, 0.6937], ["O", 0.7758, 0.5224, 0.9095], ["O", 0.4875, 0.6522, 0.7838], ["Al", 0.1787, 0.1634, 0.6692], ["O", 0.1452, 0.5061, 0.6922], ["O", 0.0035, 0.1635, 0.6879], ["O", 0.7978, 0.7616, 0.875], ["O", 0.0052, 0.0105, 0.7391], ["O", 0.9712, 0.4074, 0.7973], ["Al", 0.082, 0.1798, 0.7233], ["Al", 0.0766, 0.6831, 0.7664], ["Al", 0.9298, 0.8222, 0.7224], ["O", 0.7237, 0.3202, 0.781], ["Al", 0.1653, 0.1714, 0.9452], ["O", 0.2637, 0.7688, 0.779], ["Al", 0.4437, 0.3192, 0.7243], ["Al", 0.9856, 0.545, 0.6971], ["O", 0.3886, 0.7205, 0.873], ["Al", 0.3228, 0.9783, 0.9441], ["Al", 0.6646, 0.3043, 0.6837]]}, "definitions": "The barrier for holes is the channel's valence edge less the insulator's, and that for electrons is the insulator's conduction edge less the channel's. By our own rule, the glass's valence edge passes over one filled level for every 20 anions, which in oxides usually puts it 0.2 to 0.7 eV under the highest, and with nitrogen can put it further. Its conduction edge passes over up to as many empty levels that are spread over fewer than ten atoms.", "run_times": ["r²SCAN and HSE06 on the channel's crystal (8 atoms): 8 s on 16 vCPUs (Intel Xeon).", "melt, quench and vibrations of the glass with PET-MAD, 6 runs (117 atoms): 1,139 to 1,204 s each on 4 vCPUs (Intel Xeon).", "r²SCAN relaxation of the glass in the DFT code, 6 runs (117 atoms): 172 to 680 s each on 16 vCPUs (AMD EPYC, Intel Xeon).", "levels of the glass in the DFT code, once with HSE06 and twice with dielectric-dependent PBE0, 6 runs (117 atoms): 210 to 465 s each on 16 vCPUs (AMD EPYC).", "melt and quench of the insulator on the channel with PET-MAD, 10 runs (284 atoms): 703 to 1,539 s each on 16 vCPUs (AMD EPYC, Intel Xeon).", "r²SCAN relaxation of the stack in the DFT code, 10 runs (380 atoms): 174 to 293 s each on 16 vCPUs (AMD EPYC, Intel Xeon)."]}